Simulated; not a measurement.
{"series": "A film of polar (Pca2₁) Hf₀.₅Zr₀.₅O₂ (001), 8 cation planes thick, at the polar bulk's lattice, between two like electrodes, with Ti in place of the metal of the electrode's first plane at the top face", "what_changes": "both electrodes", "about": "These values are gathered from the members' own records, and the series may have further members that aren't given here. A pair of members is compared in the methods that have both. The methods disagree on it if two put it in opposite orders, each by more than any stated margin, and it's otherwise too close to tell if one is within that margin. Signs are counted likewise. A percentage is null where the mean size is within the margin. Agreement between methods doesn't show that they're right.", "quantities": [{"quantity": "the electron barrier at the top electrode, with the polarisation pointing towards it, with HSE06's band edges, in eV", "methods_and_checks": ["Each is a shorted, periodic stack at 0 K, relaxed in r²SCAN+rVV10 in VASP from one domain, with interfaces that the learned potential PET-MAD proposed. The other methods are single points on that structure. The electrodes are strained onto the film, by amounts and in cells that can differ between members. An alloy is one ordered arrangement. A stack with an electrode of pure Fe, Co or Ni has collinear spin, and any other has no spin, even if it's magnetic. A barrier is the distance from the Fermi level to the film's band edge, extrapolated to its outermost cations along the straight line of the electrostatic potential at its middle's atoms, whose slope is the field. In a polar (001) fluorite that line is fitted with a tail from each face, which falls to 31% a plane, so its field is the one that the middle would have without the faces' distortions. The values with HSE06's edges are r²SCAN+rVV10's, moved by HSE06's shift of the edge in the film's bulk, so for one bulk their changes are r²SCAN+rVV10's own. These ideal interfaces miss our marks against measured ones, which are rough, oxidised and full of defects. Our 52 barriers with HSE06's edges are a mean of 0.6 eV (28%) off, counting three that we couldn't calculate as wholly wrong, and their changes between electrodes 0.47 eV (94%), with 71% of signs right. In GaN the Fermi level always came out too near the valence band, by up to 1.2 eV. In our own tests, HSE06 in the whole stack differed from its edges alone by a mean of 0.15 eV, and by up to 0.7 (25%). An electrode twice as thick moved two stacks' barriers by up to 0.07 eV (3%), and Quantum ESPRESSO matched VASP's PBEsol barriers to a mean of 0.01 eV (under 1%). Faces of nearly the same energy can have very different barriers, and the search can miss a lower one. Between HfO₂, Hf₀.₅Zr₀.₅O₂ and ZrO₂ on one electrode, beyond the usual shift between those films, 30% of the barriers differed by over 0.25 eV (14% of their mean), and the worst by 2.5 eV, which can reverse the change on switching. So such a difference may come from the face that was found, and not from the film or electrode."], "members": [{"member": "Mo(110)", "note": "Its cell has 79 Å², with an electrode strained by up to 3%. The film is reconstructed at the face that the polarisation points towards, which can move a barrier by several tenths of an eV. It has doubts on carriers that may spill into the film in r²SCAN+rVV10 and a barrier that electrons in the film probably pin.", "HSE06's edges on r²SCAN+rVV10's line-up": 0.73}, {"member": "W(110)", "note": "Its cell has 79 Å², with an electrode strained by up to 2%. The film is reconstructed at the face that the polarisation points towards, which can move a barrier by several tenths of an eV. It has doubts on carriers that may spill into the film in r²SCAN+rVV10 and a barrier that electrons in the film probably pin.", "HSE06's edges on r²SCAN+rVV10's line-up": 0.69}]}, {"quantity": "the electron barrier at the top electrode, with the polarisation pointing towards it, in eV", "methods_and_checks": ["Each is a shorted, periodic stack at 0 K, relaxed in r²SCAN+rVV10 in VASP from one domain, with interfaces that the learned potential PET-MAD proposed. The other methods are single points on that structure. The electrodes are strained onto the film, by amounts and in cells that can differ between members. An alloy is one ordered arrangement. A stack with an electrode of pure Fe, Co or Ni has collinear spin, and any other has no spin, even if it's magnetic. A barrier is the distance from the Fermi level to the film's band edge, extrapolated to its outermost cations along the straight line of the electrostatic potential at its middle's atoms, whose slope is the field. In a polar (001) fluorite that line is fitted with a tail from each face, which falls to 31% a plane, so its field is the one that the middle would have without the faces' distortions. These ideal interfaces miss our marks against measured ones, which are rough, oxidised and full of defects. Our 52 barriers with HSE06's edges are a mean of 0.6 eV (28%) off, counting three that we couldn't calculate as wholly wrong, and their changes between electrodes 0.47 eV (94%), with 71% of signs right. In GaN the Fermi level always came out too near the valence band, by up to 1.2 eV. In our own tests, HSE06 in the whole stack differed from its edges alone by a mean of 0.15 eV, and by up to 0.7 (25%). An electrode twice as thick moved two stacks' barriers by up to 0.07 eV (3%), and Quantum ESPRESSO matched VASP's PBEsol barriers to a mean of 0.01 eV (under 1%). Faces of nearly the same energy can have very different barriers, and the search can miss a lower one. Between HfO₂, Hf₀.₅Zr₀.₅O₂ and ZrO₂ on one electrode, beyond the usual shift between those films, 30% of the barriers differed by over 0.25 eV (14% of their mean), and the worst by 2.5 eV, which can reverse the change on switching. So such a difference may come from the face that was found, and not from the film or electrode."], "members": [{"member": "Mo(110)", "note": "Its cell has 79 Å², with an electrode strained by up to 3%. The film is reconstructed at the face that the polarisation points towards, which can move a barrier by several tenths of an eV. It has doubts on carriers that may spill into the film in r²SCAN+rVV10 and a barrier that electrons in the film probably pin.", "r²SCAN+rVV10": 0.31, "PBEsol": 0.26, "LDA": 0.24, "RPBE": 0.27, "TASK": 0.4}, {"member": "W(110)", "note": "Its cell has 79 Å², with an electrode strained by up to 2%. The film is reconstructed at the face that the polarisation points towards, which can move a barrier by several tenths of an eV. It has doubts on carriers that may spill into the film in r²SCAN+rVV10 and a barrier that electrons in the film probably pin.", "r²SCAN+rVV10": 0.27, "PBEsol": 0.25, "LDA": 0.23, "RPBE": 0.24, "TASK": 0.29}], "agreement": {"margin": 0.05, "all methods": {"on_each_member's_sign": {"agree": 2, "disagree": 0}, "on_each_pair's_order": {"agree": 0, "disagree": 0, "too_close_to_tell": 1}}, "PBEsol against r²SCAN+rVV10": {"on_each_member's_sign": {"agree": 2, "disagree": 0}, "on_each_pair's_order": {"agree": 0, "disagree": 0, "too_close_to_tell": 1}, "mean_difference": -0.035, "mean_absolute_difference_as_percent_of_the_mean_size": 12.1, "mean_absolute_difference_in_changes_between_members_as_percent_of_their_mean_size": null}, "LDA against r²SCAN+rVV10": {"on_each_member's_sign": {"agree": 2, "disagree": 0}, "on_each_pair's_order": {"agree": 0, "disagree": 0, "too_close_to_tell": 1}, "mean_difference": -0.055, "mean_absolute_difference_as_percent_of_the_mean_size": 19.0, "mean_absolute_difference_in_changes_between_members_as_percent_of_their_mean_size": null}, "RPBE against r²SCAN+rVV10": {"on_each_member's_sign": {"agree": 2, "disagree": 0}, "on_each_pair's_order": {"agree": 0, "disagree": 0, "too_close_to_tell": 1}, "mean_difference": -0.035, "mean_absolute_difference_as_percent_of_the_mean_size": 12.1, "mean_absolute_difference_in_changes_between_members_as_percent_of_their_mean_size": null}, "TASK against r²SCAN+rVV10": {"on_each_member's_sign": {"agree": 2, "disagree": 0}, "on_each_pair's_order": {"agree": 0, "disagree": 0, "too_close_to_tell": 1}, "mean_difference": 0.055, "mean_absolute_difference_as_percent_of_the_mean_size": 19.0, "mean_absolute_difference_in_changes_between_members_as_percent_of_their_mean_size": null}}}, {"quantity": "the electron barrier at the top electrode, with the polarisation pointing away from it, with HSE06's band edges, in eV", "methods_and_checks": ["Each is a shorted, periodic stack at 0 K, relaxed in r²SCAN+rVV10 in VASP from one domain, with interfaces that the learned potential PET-MAD proposed. The other methods are single points on that structure. The electrodes are strained onto the film, by amounts and in cells that can differ between members. An alloy is one ordered arrangement. A stack with an electrode of pure Fe, Co or Ni has collinear spin, and any other has no spin, even if it's magnetic. A barrier is the distance from the Fermi level to the film's band edge, extrapolated to its outermost cations along the straight line of the electrostatic potential at its middle's atoms, whose slope is the field. In a polar (001) fluorite that line is fitted with a tail from each face, which falls to 31% a plane, so its field is the one that the middle would have without the faces' distortions. The values with HSE06's edges are r²SCAN+rVV10's, moved by HSE06's shift of the edge in the film's bulk, so for one bulk their changes are r²SCAN+rVV10's own. These ideal interfaces miss our marks against measured ones, which are rough, oxidised and full of defects. Our 52 barriers with HSE06's edges are a mean of 0.6 eV (28%) off, counting three that we couldn't calculate as wholly wrong, and their changes between electrodes 0.47 eV (94%), with 71% of signs right. In GaN the Fermi level always came out too near the valence band, by up to 1.2 eV. In our own tests, HSE06 in the whole stack differed from its edges alone by a mean of 0.15 eV, and by up to 0.7 (25%). An electrode twice as thick moved two stacks' barriers by up to 0.07 eV (3%), and Quantum ESPRESSO matched VASP's PBEsol barriers to a mean of 0.01 eV (under 1%). Faces of nearly the same energy can have very different barriers, and the search can miss a lower one. Between HfO₂, Hf₀.₅Zr₀.₅O₂ and ZrO₂ on one electrode, beyond the usual shift between those films, 30% of the barriers differed by over 0.25 eV (14% of their mean), and the worst by 2.5 eV, which can reverse the change on switching. So such a difference may come from the face that was found, and not from the film or electrode."], "members": [{"member": "Mo(110)", "note": "Its cell has 79 Å², with an electrode strained by up to 3%. The film is reconstructed at the face that the polarisation points towards, which can move a barrier by several tenths of an eV. It has doubts on carriers that may spill into the film in r²SCAN+rVV10 and a barrier that electrons in the film probably pin.", "HSE06's edges on r²SCAN+rVV10's line-up": 1.48}, {"member": "W(110)", "note": "Its cell has 79 Å², with an electrode strained by up to 2%. The film is reconstructed at the face that the polarisation points towards, which can move a barrier by several tenths of an eV. It has doubts on carriers that may spill into the film in r²SCAN+rVV10 and a barrier that electrons in the film probably pin.", "HSE06's edges on r²SCAN+rVV10's line-up": 1.58}]}, {"quantity": "the electron barrier at the top electrode, with the polarisation pointing away from it, in eV", "methods_and_checks": ["Each is a shorted, periodic stack at 0 K, relaxed in r²SCAN+rVV10 in VASP from one domain, with interfaces that the learned potential PET-MAD proposed. The other methods are single points on that structure. The electrodes are strained onto the film, by amounts and in cells that can differ between members. An alloy is one ordered arrangement. A stack with an electrode of pure Fe, Co or Ni has collinear spin, and any other has no spin, even if it's magnetic. A barrier is the distance from the Fermi level to the film's band edge, extrapolated to its outermost cations along the straight line of the electrostatic potential at its middle's atoms, whose slope is the field. In a polar (001) fluorite that line is fitted with a tail from each face, which falls to 31% a plane, so its field is the one that the middle would have without the faces' distortions. These ideal interfaces miss our marks against measured ones, which are rough, oxidised and full of defects. Our 52 barriers with HSE06's edges are a mean of 0.6 eV (28%) off, counting three that we couldn't calculate as wholly wrong, and their changes between electrodes 0.47 eV (94%), with 71% of signs right. In GaN the Fermi level always came out too near the valence band, by up to 1.2 eV. In our own tests, HSE06 in the whole stack differed from its edges alone by a mean of 0.15 eV, and by up to 0.7 (25%). An electrode twice as thick moved two stacks' barriers by up to 0.07 eV (3%), and Quantum ESPRESSO matched VASP's PBEsol barriers to a mean of 0.01 eV (under 1%). Faces of nearly the same energy can have very different barriers, and the search can miss a lower one. Between HfO₂, Hf₀.₅Zr₀.₅O₂ and ZrO₂ on one electrode, beyond the usual shift between those films, 30% of the barriers differed by over 0.25 eV (14% of their mean), and the worst by 2.5 eV, which can reverse the change on switching. So such a difference may come from the face that was found, and not from the film or electrode."], "members": [{"member": "Mo(110)", "note": "Its cell has 79 Å², with an electrode strained by up to 3%. The film is reconstructed at the face that the polarisation points towards, which can move a barrier by several tenths of an eV. It has doubts on carriers that may spill into the film in r²SCAN+rVV10 and a barrier that electrons in the film probably pin.", "r²SCAN+rVV10": 1.06, "PBEsol": 0.89, "LDA": 0.85, "RPBE": 0.93, "TASK": 1.29}, {"member": "W(110)", "note": "Its cell has 79 Å², with an electrode strained by up to 2%. The film is reconstructed at the face that the polarisation points towards, which can move a barrier by several tenths of an eV. It has doubts on carriers that may spill into the film in r²SCAN+rVV10 and a barrier that electrons in the film probably pin.", "r²SCAN+rVV10": 1.16, "PBEsol": 0.95, "LDA": 0.91, "RPBE": 1.0, "TASK": 1.44}], "agreement": {"margin": 0.05, "all methods": {"on_each_member's_sign": {"agree": 2, "disagree": 0}, "on_each_pair's_order": {"agree": 1, "disagree": 0}}, "PBEsol against r²SCAN+rVV10": {"on_each_member's_sign": {"agree": 2, "disagree": 0}, "on_each_pair's_order": {"agree": 1, "disagree": 0}, "mean_difference": -0.19, "mean_absolute_difference_as_percent_of_the_mean_size": 17.1, "mean_absolute_difference_in_changes_between_members_as_percent_of_their_mean_size": 40.0}, "LDA against r²SCAN+rVV10": {"on_each_member's_sign": {"agree": 2, "disagree": 0}, "on_each_pair's_order": {"agree": 1, "disagree": 0}, "mean_difference": -0.23, "mean_absolute_difference_as_percent_of_the_mean_size": 20.7, "mean_absolute_difference_in_changes_between_members_as_percent_of_their_mean_size": 40.0}, "RPBE against r²SCAN+rVV10": {"on_each_member's_sign": {"agree": 2, "disagree": 0}, "on_each_pair's_order": {"agree": 1, "disagree": 0}, "mean_difference": -0.145, "mean_absolute_difference_as_percent_of_the_mean_size": 13.1, "mean_absolute_difference_in_changes_between_members_as_percent_of_their_mean_size": 30.0}, "TASK against r²SCAN+rVV10": {"on_each_member's_sign": {"agree": 2, "disagree": 0}, "on_each_pair's_order": {"agree": 1, "disagree": 0}, "mean_difference": 0.255, "mean_absolute_difference_as_percent_of_the_mean_size": 23.0, "mean_absolute_difference_in_changes_between_members_as_percent_of_their_mean_size": 50.0}}}, {"quantity": "the upward polarisation in the film's middle, as a share of the bulk's at the same strain, after relaxing from the upward state", "methods_and_checks": ["Each is a shorted, periodic stack at 0 K, relaxed in r²SCAN+rVV10 in VASP from one domain, with interfaces that the learned potential PET-MAD proposed. The other methods are single points on that structure. The electrodes are strained onto the film, by amounts and in cells that can differ between members. An alloy is one ordered arrangement. A stack with an electrode of pure Fe, Co or Ni has collinear spin, and any other has no spin, even if it's magnetic. The barriers' changes on switching also miss our mark. Eight are a mean of 0.7 eV (130%) from measured ones, which is worse than guessing no change. SrRuO₃'s screening length on BaTiO₃ is 2.1 and 3.4 times two measured ones. An electrode twice as thick moved two stacks' changes by 0.05 eV (14 and 10%). Faces of nearly the same energy can have very different barriers, and the search can miss a lower one. Between HfO₂, Hf₀.₅Zr₀.₅O₂ and ZrO₂ on one electrode, beyond the usual shift between those films, 30% of the barriers differed by over 0.25 eV (14% of their mean), and the worst by 2.5 eV, which can reverse the change on switching. So such a difference may come from the face that was found, and not from the film or electrode."], "members": [{"member": "Mo(110)", "note": "Its cell has 79 Å², with an electrode strained by up to 3%. The film is reconstructed at the face that the polarisation points towards, which can move a barrier by several tenths of an eV. It has doubts on carriers that may spill into the film in r²SCAN+rVV10 and a barrier that electrons in the film probably pin.", "r²SCAN+rVV10": 0.78}, {"member": "W(110)", "note": "Its cell has 79 Å², with an electrode strained by up to 2%. The film is reconstructed at the face that the polarisation points towards, which can move a barrier by several tenths of an eV. It has doubts on carriers that may spill into the film in r²SCAN+rVV10 and a barrier that electrons in the film probably pin.", "r²SCAN+rVV10": 0.79}]}, {"quantity": "the downward polarisation in the film's middle, as a share of the bulk's at the same strain, after relaxing from the downward state", "methods_and_checks": ["Each is a shorted, periodic stack at 0 K, relaxed in r²SCAN+rVV10 in VASP from one domain, with interfaces that the learned potential PET-MAD proposed. The other methods are single points on that structure. The electrodes are strained onto the film, by amounts and in cells that can differ between members. An alloy is one ordered arrangement. A stack with an electrode of pure Fe, Co or Ni has collinear spin, and any other has no spin, even if it's magnetic. The barriers' changes on switching also miss our mark. Eight are a mean of 0.7 eV (130%) from measured ones, which is worse than guessing no change. SrRuO₃'s screening length on BaTiO₃ is 2.1 and 3.4 times two measured ones. An electrode twice as thick moved two stacks' changes by 0.05 eV (14 and 10%). Faces of nearly the same energy can have very different barriers, and the search can miss a lower one. Between HfO₂, Hf₀.₅Zr₀.₅O₂ and ZrO₂ on one electrode, beyond the usual shift between those films, 30% of the barriers differed by over 0.25 eV (14% of their mean), and the worst by 2.5 eV, which can reverse the change on switching. So such a difference may come from the face that was found, and not from the film or electrode."], "members": [{"member": "Mo(110)", "note": "Its cell has 79 Å², with an electrode strained by up to 3%. The film is reconstructed at the face that the polarisation points towards, which can move a barrier by several tenths of an eV. It has doubts on carriers that may spill into the film in r²SCAN+rVV10 and a barrier that electrons in the film probably pin.", "r²SCAN+rVV10": 1.08}, {"member": "W(110)", "note": "Its cell has 79 Å², with an electrode strained by up to 2%. The film is reconstructed at the face that the polarisation points towards, which can move a barrier by several tenths of an eV. It has doubts on carriers that may spill into the film in r²SCAN+rVV10 and a barrier that electrons in the film probably pin.", "r²SCAN+rVV10": 1.14}]}, {"quantity": "the top electrode's electron barrier with the polarisation pointing away from it, less that with it pointing towards it, in eV", "methods_and_checks": ["Each is a shorted, periodic stack at 0 K, relaxed in r²SCAN+rVV10 in VASP from one domain, with interfaces that the learned potential PET-MAD proposed. The other methods are single points on that structure. The electrodes are strained onto the film, by amounts and in cells that can differ between members. An alloy is one ordered arrangement. A stack with an electrode of pure Fe, Co or Ni has collinear spin, and any other has no spin, even if it's magnetic. A barrier is the distance from the Fermi level to the film's band edge, extrapolated to its outermost cations along the straight line of the electrostatic potential at its middle's atoms, whose slope is the field. In a polar (001) fluorite that line is fitted with a tail from each face, which falls to 31% a plane, so its field is the one that the middle would have without the faces' distortions. A cubic electrode on a perovskite starts from one registry in both polarities, and otherwise each polarity has its own lowest interfaces. A change in their bonding can outweigh the imperfect screening, and reverse the sign. The barriers' changes on switching also miss our mark. Eight are a mean of 0.7 eV (130%) from measured ones, which is worse than guessing no change. SrRuO₃'s screening length on BaTiO₃ is 2.1 and 3.4 times two measured ones. An electrode twice as thick moved two stacks' changes by 0.05 eV (14 and 10%). Faces of nearly the same energy can have very different barriers, and the search can miss a lower one. Between HfO₂, Hf₀.₅Zr₀.₅O₂ and ZrO₂ on one electrode, beyond the usual shift between those films, 30% of the barriers differed by over 0.25 eV (14% of their mean), and the worst by 2.5 eV, which can reverse the change on switching. So such a difference may come from the face that was found, and not from the film or electrode."], "members": [{"member": "Mo(110)", "note": "Its cell has 79 Å², with an electrode strained by up to 3%. The film is reconstructed at the face that the polarisation points towards, which can move a barrier by several tenths of an eV. It has doubts on carriers that may spill into the film in r²SCAN+rVV10 and a barrier that electrons in the film probably pin.", "r²SCAN+rVV10": 0.75, "PBEsol": 0.63, "LDA": 0.61, "RPBE": 0.65, "TASK": 0.88}, {"member": "W(110)", "note": "Its cell has 79 Å², with an electrode strained by up to 2%. The film is reconstructed at the face that the polarisation points towards, which can move a barrier by several tenths of an eV. It has doubts on carriers that may spill into the film in r²SCAN+rVV10 and a barrier that electrons in the film probably pin.", "r²SCAN+rVV10": 0.89, "PBEsol": 0.7, "LDA": 0.67, "RPBE": 0.76, "TASK": 1.14}], "agreement": {"margin": 0.05, "all methods": {"on_each_member's_sign": {"agree": 2, "disagree": 0}, "on_each_pair's_order": {"agree": 1, "disagree": 0}}, "PBEsol against r²SCAN+rVV10": {"on_each_member's_sign": {"agree": 2, "disagree": 0}, "on_each_pair's_order": {"agree": 1, "disagree": 0}, "mean_difference": -0.155, "mean_absolute_difference_as_percent_of_the_mean_size": 18.9, "mean_absolute_difference_in_changes_between_members_as_percent_of_their_mean_size": 50.0}, "LDA against r²SCAN+rVV10": {"on_each_member's_sign": {"agree": 2, "disagree": 0}, "on_each_pair's_order": {"agree": 1, "disagree": 0}, "mean_difference": -0.18, "mean_absolute_difference_as_percent_of_the_mean_size": 22.0, "mean_absolute_difference_in_changes_between_members_as_percent_of_their_mean_size": 57.1}, "RPBE against r²SCAN+rVV10": {"on_each_member's_sign": {"agree": 2, "disagree": 0}, "on_each_pair's_order": {"agree": 1, "disagree": 0}, "mean_difference": -0.115, "mean_absolute_difference_as_percent_of_the_mean_size": 14.0, "mean_absolute_difference_in_changes_between_members_as_percent_of_their_mean_size": 21.4}, "TASK against r²SCAN+rVV10": {"on_each_member's_sign": {"agree": 2, "disagree": 0}, "on_each_pair's_order": {"agree": 1, "disagree": 0}, "mean_difference": 0.19, "mean_absolute_difference_as_percent_of_the_mean_size": 23.2, "mean_absolute_difference_in_changes_between_members_as_percent_of_their_mean_size": 85.7}}}, {"quantity": "the top electrode's effective screening length, in Å", "methods_and_checks": ["Each is a shorted, periodic stack at 0 K, relaxed in r²SCAN+rVV10 in VASP from one domain, with interfaces that the learned potential PET-MAD proposed. The other methods are single points on that structure. The electrodes are strained onto the film, by amounts and in cells that can differ between members. An alloy is one ordered arrangement. A stack with an electrode of pure Fe, Co or Ni has collinear spin, and any other has no spin, even if it's magnetic. A barrier is the distance from the Fermi level to the film's band edge, extrapolated to its outermost cations along the straight line of the electrostatic potential at its middle's atoms, whose slope is the field. In a polar (001) fluorite that line is fitted with a tail from each face, which falls to 31% a plane, so its field is the one that the middle would have without the faces' distortions. The effective screening length is ε₀ times the barrier's change on switching, over the displacement field's. A cubic electrode on a perovskite starts from one registry in both polarities, and otherwise each polarity has its own lowest interfaces. A change in their bonding can outweigh the imperfect screening, and reverse the sign. The barriers' changes on switching also miss our mark. Eight are a mean of 0.7 eV (130%) from measured ones, which is worse than guessing no change. SrRuO₃'s screening length on BaTiO₃ is 2.1 and 3.4 times two measured ones. An electrode twice as thick moved two stacks' changes by 0.05 eV (14 and 10%). Faces of nearly the same energy can have very different barriers, and the search can miss a lower one. Between HfO₂, Hf₀.₅Zr₀.₅O₂ and ZrO₂ on one electrode, beyond the usual shift between those films, 30% of the barriers differed by over 0.25 eV (14% of their mean), and the worst by 2.5 eV, which can reverse the change on switching. So such a difference may come from the face that was found, and not from the film or electrode."], "members": [{"member": "Mo(110)", "note": "Its cell has 79 Å², with an electrode strained by up to 3%. The film is reconstructed at the face that the polarisation points towards, which can move a barrier by several tenths of an eV. It has doubts on carriers that may spill into the film in r²SCAN+rVV10 and a barrier that electrons in the film probably pin.", "r²SCAN+rVV10": 0.066}, {"member": "W(110)", "note": "Its cell has 79 Å², with an electrode strained by up to 2%. The film is reconstructed at the face that the polarisation points towards, which can move a barrier by several tenths of an eV. It has doubts on carriers that may spill into the film in r²SCAN+rVV10 and a barrier that electrons in the film probably pin.", "r²SCAN+rVV10": 0.075}]}, {"quantity": "the built-in voltage, as the top's electron barrier less the bottom's at no displacement field, in V", "methods_and_checks": ["Each is a shorted, periodic stack at 0 K, relaxed in r²SCAN+rVV10 in VASP from one domain, with interfaces that the learned potential PET-MAD proposed. The other methods are single points on that structure. The electrodes are strained onto the film, by amounts and in cells that can differ between members. An alloy is one ordered arrangement. A stack with an electrode of pure Fe, Co or Ni has collinear spin, and any other has no spin, even if it's magnetic. A barrier is the distance from the Fermi level to the film's band edge, extrapolated to its outermost cations along the straight line of the electrostatic potential at its middle's atoms, whose slope is the field. In a polar (001) fluorite that line is fitted with a tail from each face, which falls to 31% a plane, so its field is the one that the middle would have without the faces' distortions. The four built-in voltages that we checked against measurements were a mean of 1.3 V (about 190%) off, and two had the wrong sign. Faces of nearly the same energy can have very different barriers, and the search can miss a lower one. Between HfO₂, Hf₀.₅Zr₀.₅O₂ and ZrO₂ on one electrode, beyond the usual shift between those films, 30% of the barriers differed by over 0.25 eV (14% of their mean), and the worst by 2.5 eV, which can reverse the change on switching. So such a difference may come from the face that was found, and not from the film or electrode."], "members": [{"member": "Mo(110)", "note": "Its cell has 79 Å², with an electrode strained by up to 3%. The film is reconstructed at the face that the polarisation points towards, which can move a barrier by several tenths of an eV. It has doubts on carriers that may spill into the film in r²SCAN+rVV10 and a barrier that electrons in the film probably pin.", "r²SCAN+rVV10": -0.92, "PBEsol": -0.79, "LDA": -0.76, "RPBE": -0.82, "TASK": -1.07}, {"member": "W(110)", "note": "Its cell has 79 Å², with an electrode strained by up to 2%. The film is reconstructed at the face that the polarisation points towards, which can move a barrier by several tenths of an eV. It has doubts on carriers that may spill into the film in r²SCAN+rVV10 and a barrier that electrons in the film probably pin.", "r²SCAN+rVV10": -1.01, "PBEsol": -0.87, "LDA": -0.83, "RPBE": -0.91, "TASK": -1.2}], "agreement": {"margin": 0.05, "all methods": {"on_each_member's_sign": {"agree": 2, "disagree": 0}, "on_each_pair's_order": {"agree": 1, "disagree": 0}}, "PBEsol against r²SCAN+rVV10": {"on_each_member's_sign": {"agree": 2, "disagree": 0}, "on_each_pair's_order": {"agree": 1, "disagree": 0}, "mean_difference": 0.135, "mean_absolute_difference_as_percent_of_the_mean_size": 14.0, "mean_absolute_difference_in_changes_between_members_as_percent_of_their_mean_size": 11.1}, "LDA against r²SCAN+rVV10": {"on_each_member's_sign": {"agree": 2, "disagree": 0}, "on_each_pair's_order": {"agree": 1, "disagree": 0}, "mean_difference": 0.17, "mean_absolute_difference_as_percent_of_the_mean_size": 17.6, "mean_absolute_difference_in_changes_between_members_as_percent_of_their_mean_size": 22.2}, "RPBE against r²SCAN+rVV10": {"on_each_member's_sign": {"agree": 2, "disagree": 0}, "on_each_pair's_order": {"agree": 1, "disagree": 0}, "mean_difference": 0.1, "mean_absolute_difference_as_percent_of_the_mean_size": 10.4, "mean_absolute_difference_in_changes_between_members_as_percent_of_their_mean_size": 0.0}, "TASK against r²SCAN+rVV10": {"on_each_member's_sign": {"agree": 2, "disagree": 0}, "on_each_pair's_order": {"agree": 1, "disagree": 0}, "mean_difference": -0.17, "mean_absolute_difference_as_percent_of_the_mean_size": 17.6, "mean_absolute_difference_in_changes_between_members_as_percent_of_their_mean_size": 44.4}}}, {"quantity": "the energy polarised upwards less downwards, in J/m²", "methods_and_checks": ["Each is a shorted, periodic stack at 0 K, relaxed in r²SCAN+rVV10 in VASP from one domain, with interfaces that the learned potential PET-MAD proposed. The other methods are single points on that structure. The electrodes are strained onto the film, by amounts and in cells that can differ between members. An alloy is one ordered arrangement. A stack with an electrode of pure Fe, Co or Ni has collinear spin, and any other has no spin, even if it's magnetic. These energies have no measured values to be checked against. Faces of nearly the same energy can have very different barriers, and the search can miss a lower one. Between HfO₂, Hf₀.₅Zr₀.₅O₂ and ZrO₂ on one electrode, beyond the usual shift between those films, 30% of the barriers differed by over 0.25 eV (14% of their mean), and the worst by 2.5 eV, which can reverse the change on switching. So such a difference may come from the face that was found, and not from the film or electrode."], "members": [{"member": "Mo(110)", "note": "Its cell has 79 Å², with an electrode strained by up to 3%. The film is reconstructed at the face that the polarisation points towards, which can move a barrier by several tenths of an eV. It has doubts on carriers that may spill into the film in r²SCAN+rVV10 and a barrier that electrons in the film probably pin.", "r²SCAN+rVV10": 0.64, "PBEsol": 0.57, "LDA": 0.5, "RPBE": 0.69}, {"member": "W(110)", "note": "Its cell has 79 Å², with an electrode strained by up to 2%. The film is reconstructed at the face that the polarisation points towards, which can move a barrier by several tenths of an eV. It has doubts on carriers that may spill into the film in r²SCAN+rVV10 and a barrier that electrons in the film probably pin.", "r²SCAN+rVV10": 0.91, "PBEsol": 0.75, "LDA": 0.67, "RPBE": 0.93}], "agreement": {"margin": 0.03, "all methods": {"on_each_member's_sign": {"agree": 2, "disagree": 0}, "on_each_pair's_order": {"agree": 1, "disagree": 0}}, "PBEsol against r²SCAN+rVV10": {"on_each_member's_sign": {"agree": 2, "disagree": 0}, "on_each_pair's_order": {"agree": 1, "disagree": 0}, "mean_difference": -0.115, "mean_absolute_difference_as_percent_of_the_mean_size": 14.8, "mean_absolute_difference_in_changes_between_members_as_percent_of_their_mean_size": 33.3}, "LDA against r²SCAN+rVV10": {"on_each_member's_sign": {"agree": 2, "disagree": 0}, "on_each_pair's_order": {"agree": 1, "disagree": 0}, "mean_difference": -0.19, "mean_absolute_difference_as_percent_of_the_mean_size": 24.5, "mean_absolute_difference_in_changes_between_members_as_percent_of_their_mean_size": 37.0}, "RPBE against r²SCAN+rVV10": {"on_each_member's_sign": {"agree": 2, "disagree": 0}, "on_each_pair's_order": {"agree": 1, "disagree": 0}, "mean_difference": 0.035, "mean_absolute_difference_as_percent_of_the_mean_size": 4.5, "mean_absolute_difference_in_changes_between_members_as_percent_of_their_mean_size": 11.1}}}]}